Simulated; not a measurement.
{"formula": "K2BeSnSe4", "space_group": "I-4", "property": "refractive index and optical absorption", "method": {"name": "r²SCAN+rVV10 by independent particles, moved to HSE06's gap, without excitons, local fields, phonons or spin–orbit coupling", "program": "dft", "known_error": "In our tests on 54 crystals with direct gaps over 1.2 eV, it missed the refractive index measured below the gap by 3% on average, while Abbe numbers were about a quarter too high, and absorption near the edge was often only half the measured."}, "notes": ["The onsets share the error of HSE06's gap. In our tests on 150 semiconductors to which it gave 1 to 4 eV, HSE06 missed the measured gap by 0.3 eV on average, and was up to about 1 eV too narrow in ionic ones.", "The remaining notes are on the crystal's structure and ground state.", "The gap in r²SCAN+rVV10 is typically 20 to 30% too narrow, by our tests."], "values": {"refractive_index_at_long_wavelengths": 2.34, "electronic_permittivity": 5.48, "refractive_index_at_589_nm": 2.54, "refractive_index_at_589_nm_by_polarisation": {"across c": 2.6, "along c": 2.42}, "birefringence_at_long_wavelengths": 0.168, "birefringence_at_589_nm": 0.17, "abbe_number": null, "onset_of_direct_absorption_at_1_per_μm_eV": 2.72, "onset_above_band_gap_eV": 0.09, "onset_of_direct_absorption_at_10_per_μm_eV": 3.27, "direct_absorption_at_589_nm_per_μm": 0, "efficiency_of_an_ideal_solar_cell_0.5_μm_thick_by_direct_absorption_percent": 8.1}, "structure": {"cell": {"a": 7.242, "c": 8.482}, "sites": [["K", "2a", 0, 0, 0], ["K", "2c", 0, 0.5, 0.25], ["Be", "2b", 0, 0, 0.5], ["Sn", "2d", 0, 0.5, 0.75], ["Se", "8g", 0.159, 0.236, 0.6053]], "relaxed_in": "r²SCAN+rVV10", "starting_structure": "a calculated one from the Alexandria database"}, "ground_state": {"method": "r²SCAN+rVV10", "program": "dft", "energy_above_hull_meV_per_atom": 27, "magnetic_order": "none"}, "notes_on_the_results": {"notes": ["Every transition is moved up by 0.46 eV, which makes the least direct gap 2.62 eV, as in HSE06. That is also its band gap.", "The transition across r²SCAN+rVV10's least direct gap, at Γ, is allowed: its Kane energy 2|p|²/m is 1.87 eV, as a mean over polarisations (0.00 across c and 5.6 along c).", "Some polarisation reaches 1 per μm at 2.64 eV, and at 3.12 eV all of them do, a spread of 0.48 eV. By axis, it is first reached at 3.12 eV across c and 2.64 eV along c.", "Up to 10 eV, the mean ε₂, smoothed by 0.1 eV, has 5 peaks, of which the lowest in energy and the most prominent are 8.3 at 3.7 eV, 4.4 at 4.5 eV, 8.1 at 5.1 eV and 6.9 at 6.2 eV.", "The mean index rises by 0.2108 from 656 to 486 nm, for an Abbe number of 7.3, which doesn't count, since the crystal absorbs at or near those wavelengths.", "Sunlight (AM1.5G) offers 4.8 mA/cm² above the band gap of 2.62 eV, of which a film 500 nm thick on a mirror, with no reflection at its front, absorbs 3.8. With only the radiative loss of a perfect absorber with that gap, a film's efficiency would be 8.1%."]}, "run_times": {"this_property": ["HSE06 single point with band energies (8 atoms, 4×4×4 k-mesh, bands at 1 k-point): 15 s on 16 vCPUs (Intel Xeon).", "r²SCAN+rVV10 single point with independent-particle optics (8 atoms, 72 k-points, 36-point k-mesh for the optics, 90 bands, k·p interpolation between the k-points): 34 s on 4 vCPUs (Intel Xeon).", "r²SCAN+rVV10 single point with independent-particle optics (8 atoms, 72 k-points, 1 k-point for the optics, 16 empty bands): 28 s on 4 vCPUs (Intel Xeon).", "Together these used 8.1 vCPU-minutes."]}}